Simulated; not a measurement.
{"formula": "RaY2NiO5", "space_group": "Immm", "property": "electric field gradients and quadrupole couplings", "method": {"name": "r²SCAN+U (U = 2.4 eV on Ni)", "program": "our DFT code", "known_error": "In our tests on 74 crystals, none a known magnet or with a U, 83 quadrupole couplings lay typically 10% from the measured ones, but small ones can be far off, and in four salts with nearly degenerate d orbitals Fe's Mössbauer splittings were mostly 1.6 to 3 times too large."}, "notes": ["The gradients are for atoms at rest. Vzz is the tensor's principal value of largest size. A coupling is the size of eQVzz/h, for the isotope's tabulated quadrupole moment Q (Stone, IAEA, INDC(NDS)-0833, 2021). A site's number counts its element's sites in the structure's order.", "The gradient at Ni is less sure than the known error says. In our repeats of gradients over 0.3 × 10²¹ V/m² that passed our other checks, our DFT code's and VASP's sizes differed by over a quarter at 17 of 48 sites of Ni and 12 of 44 of Ir, against 4% of all others.", "We haven't compared a gradient at Ra with measurement, so the known error doesn't cover it.", "The gradients are those of the magnetic state, whose order, uneven filling of the orbitals or slight distortion can give a site a gradient or an asymmetry that the structure's symmetry forbids. Where it makes a site's atoms differ, the largest is given. An NQR line leaves out the hyperfine field of that order, which would split it.", "The values leave out spin–orbit coupling.", "The remaining notes are on the crystal's structure and ground state.", "Nearly all the compounds of Ra from which the hull is built are copies of like elements' compounds, so a missing competing phase is likelier than usual.", "In our tests on oxides of divalent Mn or Ni, the gap in r²SCAN with a U was mostly too narrow, by up to 1.8 eV.", "r²SCAN+U can choose the wrong magnetic order, or give one to a crystal that really has none."], "caution": "Some of these results are doubtful; see the notes after them.", "values": {"sites": {"Ra": {"Vzz_1e21_V_per_m2": -29.9, "asymmetry": 0.68}, "Y": {"Vzz_1e21_V_per_m2": -5.59, "asymmetry": 0.62}, "Ni": {"Vzz_1e21_V_per_m2": -12.8, "asymmetry": 0.04, "isotope": "61Ni", "quadrupole_coupling_size_MHz": 50.0, "highest_NQR_line_MHz": 25.0}, "O1": {"Vzz_1e21_V_per_m2": 6.07, "asymmetry": 0.19, "Vzz_axis": "along a (towards a neighbouring Ni)", "isotope": "17O", "quadrupole_coupling_size_MHz": 3.76, "highest_NQR_line_MHz": 1.12}, "O2": {"Vzz_1e21_V_per_m2": 1.46, "asymmetry": 0.98, "isotope": "17O", "quadrupole_coupling_size_MHz": 0.905, "highest_NQR_line_MHz": 0.24}}}, "structure": {"cell": {"a": 3.798, "b": 5.823, "c": 11.377}, "sites": [["Ra", "2a", 0, 0, 0], ["Y", "4j", 0.5, 0, 0.2966], ["Ni", "2c", 0.5, 0.5, 0], ["O", "2d", 0.5, 0, 0.5], ["O", "8l", 0, 0.2372, 0.3491]], "relaxed_in": "r²SCAN+U (U = 2.4 eV on Ni)", "starting_structure": "a guess, made by putting other elements into another crystal's structure, with its cell estimated from like compounds, by learned potentials and a fit to DFT's volumes"}, "ground_state": {"method": "r²SCAN+U", "program": "our DFT code", "energy_above_hull_meV_per_atom": 0, "magnetic_order": "antiferromagnetic"}, "repeats": [{"of": "a calculation of field gradients", "report": ["Electric field gradients at O, by VASP in r²SCAN+U, for the crystal at rest. Vzz is the tensor's principal value of largest size, in 10²¹ V/m², and η its asymmetry. C_Q is the size of eQVzz/h, for ¹⁷O, which has spin 5/2 and Q = −25.6 mb. Every atom is held where it was in our DFT code's calculation of the field gradients.", "O1: Vzz = +5.83 along a (towards a neighbouring Ni) and η = 0.19, so ¹⁷O has C_Q = 3.61 MHz and its highest NQR line at 1.07 MHz.", "O2: Vzz = ±1.46 and η = 0.97, so ¹⁷O has C_Q = 0.903 MHz and its highest NQR line at 0.240 MHz.", "Of these sites O1 counts, since its gradient is the largest.", "Vzz at other sites: Ra −28.3, Y −5.35, Ni −12.2.", "In our tests in r²SCAN, gradients of over 10²¹ V/m² differed between the two codes by 2.5% in the median, and by 14% or more at one site in ten.", "The number of sites follows from the structure, which the repeat holds, so it isn't checked."], "run_times": {"this_calculation": ["Our DFT code, r²SCAN+U single point (18 atoms, 36 k-points, spin-polarised): 34 s on 4 vCPUs (Intel Xeon)."]}}], "notes_on_the_results": {"notes": ["By Löwdin's projections, O1's p orbital along the axis of Vzz holds 1.65 electrons, and the two across it 1.74 each on average; O2's p orbital along the axis of Vzz holds 1.67 electrons, and the two across it 1.69 each on average. These counts move charge from anions to cations, so they compare only between sites with like neighbours, and to about 0.03 electron. In our tests an imbalance of under 0.2 electron followed the gradient poorly.", "Where the asymmetry is near 1, Vzz's sign and axis say little."]}, "run_times": {"this_property": ["Our DFT code, r²SCAN+U single point with electric field gradients (18 atoms, 200 k-points, spin-polarised): 40 s on 16 vCPUs (Intel Xeon).", "Our DFT code, r²SCAN+U single point (18 atoms, 200 k-points, spin-polarised): 55 s on 16 vCPUs (Intel Xeon).", "Together these used 25 vCPU-minutes."]}}